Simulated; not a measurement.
{"formula": "AgAlS2", "space_group": "I-42d", "property": "spin–orbit splittings at the band edges", "method": {"name": "r²SCAN with spin–orbit coupling", "program": "dft", "known_error": "In our tests on 11 semiconductors with no atom heavier than tellurium, r²SCAN's split-off energies were typically 5% under the measured ones (in Carrier and Wei, arXiv:cond-mat/0403409), while its gaps are usually too narrow, and its spin splittings have had only one test against measurement (Sakano et al., arXiv:1205.3005)."}, "notes": ["The bands, and so the gap, were made self-consistent with spin–orbit coupling, with no atom moved.", "Coordinates of k are in the reciprocal axes of the conventional cell.", "The remaining notes are on the crystal's structure and ground state.", "r²SCAN puts Cu's and Ag's filled d levels too high, so such a compound's gap is typically 0.6 to 1.1 eV too narrow, and can close."], "structure": {"cell": {"a": 5.73, "c": 10.345}, "sites": [["Ag", "4a", 0, 0, 0], ["Al", "4b", 0, 0, 0.5], ["S", "8d", 0.2952, 0.25, 0.125]], "relaxed_in": "r²SCAN", "starting_structure": "a calculated one from the Open Quantum Materials Database"}, "values": {"r²SCAN_gap_without_the_coupling_eV": 2.5, "r²SCAN_gap_with_the_coupling_eV": 2.49, "valence_top_at": "near k = (0.56, 0, 0.02)", "conduction_bottom_at": "Γ", "valence_spin_splitting_meV": 6, "conduction_spin_splitting_meV": 0, "conduction_spin_splitting_coefficient_α_eV_Å": "under 0.05"}, "measured": ["The measured band gap is 3.19 eV, the energy of the direct band-edge exciton, at 300 K, by thermoreflectance spectroscopy, on a single crystal, taken here to be of the form with space group I-42d (Ho and Pan, AIP Advances, 2012).", "A measured gap includes the effects of vibrations and of spin–orbit coupling, which usually narrow it, and an optical one is lower again by the exciton's binding. Where the gap is indirect, a value that isn't said to be direct or indirect may be the lowest direct gap.", "Measured: band gap 3.13 eV (single crystal, room-temperature gap)."], "ground_state": {"method": "r²SCAN", "program": "dft", "energy_above_hull_meV_per_atom": 0, "magnetic_order": "none"}, "notes_on_the_results": {"notes": ["Without the coupling, neither edge is a threefold level that lies clear of the other bands, so no split-off energy is given.", "Spins at the valence edge: the band's two branches lie 5.8 meV apart. The edge is a valley away from the k-points at which time reversal makes them meet, so it has no linear coefficient. Of such points the band comes nearest to the edge at Γ, 15 meV lower, near which its branches part by 2αk, with α of 0.06 eV Å across [0 0 1] and next to nothing along it.", "Spins at the conduction edge: the band's two branches lie within 1 meV of each other. Near Γ they have no splitting that is linear in k, or one with a coefficient under 0.05 eV Å. The fit gives about 0.010, which is too small to be resolved here.", "The remaining notes are on the crystal's structure and ground state.", "The crystal's relaxation began in space group Cc with 8 atoms in the primitive cell, and ended within 0.03 Å of the higher symmetry of space group I-42d."]}, "run_times": {"this_property": ["r²SCAN+SOC single point with band energies (8 atoms, 60 k-points, with a search for the band edges over many further k-points): 20 s on 16 vCPUs (AMD EPYC)."]}}